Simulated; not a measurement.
{"formula": "ZnGa2Al4", "space_group": "R-3m", "property": "orbital make-up of the electronic states", "method": {"name": "r²SCAN, with Löwdin's projections of the states", "program": "our DFT code", "known_error": "In our tests on 61 crystals, our DFT code and VASP agreed within 0.05 eV on a centre and 1 point on a share nine times in ten, but another choice of orbitals often changes a share by 10 to 60% of itself, and typically moves a centre by 0.1 eV, or by 0.3 for an early metal's d and 0.7 for a metal's p."}, "notes": ["Our DFT code projects the states on free atoms' orbitals, made orthogonal by Löwdin's method, and our own script averages over energy, so counts and shares are approximate.", "A shell's centre is the mean energy of the middle 80% of its filled states, over all its element's atoms, and its marks are the means around their 10% and 90% points. Its count includes its share of the bonds, so a formally empty shell has one too.", "In our tests against measurement (in arXiv:1505.05245 and arXiv:2007.11150), r²SCAN put the d states of Zn and Cd 1.6 to 3.2 eV too high.", "Energies are from the Fermi level, and states are counted down to −17 eV. A shell may have gaps between its marks, so its centre is a mean and needn't be a level. Weight in a distant band can pull a mark far out, and the centre too.", "Densities of states are of both spins, and are converged to about 5%, except beside narrow peaks and in dips. Those at the Fermi level are averaged over about 0.1 eV, so beside a steep edge they take in its tail.", "The rest of the states lies in shells that aren't named, such as most elements' outer s, or in no orbital, as between the atoms. Most metals' empty p shells aren't projected on, so their neighbours' counts and shares take in part of that weight."], "values": {"filled_shells": {"Zn 3d": {"electrons_per_atom": 9.9, "centre_eV": -7.97, "lower_mark_eV": -8.4, "upper_mark_eV": -7.5}, "Ga 4s": {"electrons_per_atom": 1.2, "centre_eV": -5.62, "lower_mark_eV": -10.8, "upper_mark_eV": -1.0}, "Ga 4p": {"electrons_per_atom": 2.0, "centre_eV": -4.64, "lower_mark_eV": -9.7, "upper_mark_eV": -0.8}, "Al 3p": {"electrons_per_atom": 2.1, "centre_eV": -4.66, "lower_mark_eV": -9.3, "upper_mark_eV": -0.9}}, "states_at_the_fermi_level_per_eV_per_atom": 0.35, "mean_states_per_eV_per_atom_in_ranges_from_the_fermi_level": {"−1.5 to 0 eV": 0.33, "−0.3 to 0 eV": 0.34, "0 to 0.3 eV": 0.36, "0 to 1.5 eV": 0.36}, "shares_at_the_fermi_level_percent": {"Al 3p": 38, "Ga 4p": 20, "Ga 4s": 10, "Zn 3d": 1, "the rest": 32}, "states_at_the_fermi_level_per_eV_per_atom_of_its_element": {"Zn 3d": 0.013, "Ga 4s": 0.12, "Ga 4p": 0.24, "Al 3p": 0.23}}, "structure": {"cell": {"a": 2.86, "c": 47.523}, "sites": [["Zn", "3a", 0, 0, 0], ["Ga", "6c", 0, 0, 0.4275], ["Al", "6c", 0, 0, 0.1427], ["Al", "6c", 0, 0, 0.2872]], "relaxed_in": "r²SCAN", "starting_structure": "a calculated one from the Alexandria database"}, "ground_state": {"method": "r²SCAN", "program": "our DFT code", "energy_above_hull_meV_per_atom": 65, "magnetic_order": "none"}, "notes_on_the_results": {"notes": ["Within 1.5 eV of the Fermi level the density of states, per eV and atom and averaged over about 0.1 eV, is highest (0.39) at the upper end of that range. Within 1.5 eV of the Fermi level it is lowest (0.29) at −1.25 eV."]}, "run_times": {"this_property": ["Our DFT code, r²SCAN single point with density of states (7 atoms, 14×14×14 k-mesh, 26×26×26 k-mesh for the density of states): 26 s on 16 vCPUs (AMD EPYC)."]}}